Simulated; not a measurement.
{"material": "amorphous As₁₁Te₈₉", "family": "selector and phase-change alloys", "design": {"base": "Te", "second": "As", "second_percent": 11, "third": null, "third_percent": 0, "fourth": null, "fourth_percent": 0}, "nominal_atomic_percent": {"As": 11.0, "Te": 89.0}, "method": "One cell of this glass. A learned potential (a NEP) made a melt of about 100 atoms at 1400 K. The DFT code then cooled it on r²SCAN+rVV10's own forces, from 1200 to 300 K at 14 K/ps under 0.3 GPa, at Γ, with large-core PAW datasets, a cutoff of 300 eV, a smearing of 0.15 eV, steps of 12 fs and a loose convergence of the electrons. It then relaxed the atoms and the volume at 0 K, with its usual datasets. One cell's values scatter about the glass's. The load was chosen to bring six trial glasses near their measured densities when a learned potential cooled them. So fast a quench leaves more disorder than a real glass has, and the composition may really crystallise or unmix. The DFT code calculated the cells in r²SCAN+rVV10 at Γ, without spin. A cell counts as relaxed if no force is over 0.15 eV/Å. A learned potential proposes how the ions follow a strain or a field, and directions in which it slides are pinned. That can leave one cell's modulus a fifth too high. The moduli are Voigt's averages, an upper bound. Neighbours are counted within 0.4 Å of the sum of their covalent radii but not across four-membered rings, and their means are over the atoms. The mean bond length averages each kind of bond's median. The formation energy is from the elements' crystals, in the same build and at the same cutoff but on their own k-meshes, with no correction. The electrons' responses are plain r²SCAN's. ε∞ and the Born charges are by perturbation theory, on a shifted 2×2×2 mesh. The spectrum is the DFT code's, of independent electrons on a 2×2×2 mesh, with the empty bands raised by HSE06's shift. Tauc's line is fitted where α is 100,000 to 400,000 per cm. The index is at 1550 nm, from that spectrum alone. The index leaves out the defects' absorption, below the Tauc gap or under 0.25 eV in r²SCAN. A nearly gapless cell's index can be a fifth from the others'. In plain r²SCAN this cell's gap is 0.55 eV at Γ, but 0.43 eV on the spectrum's mesh, so a gap at Γ overstates its band gap.", "check_against_measurements": "None of these values has been checked against measurements.", "atoms_in_the_cell": {"As": 12, "Te": 91}, "density_g_per_cm3": 5.57, "youngs_modulus_gpa": null, "mean_coordination": 2.311, "mean_bond_length_angstrom": 2.791, "formation_energy_ev_per_atom": 0.114, "static_dielectric_constant": 36.228, "refractive_index": 4.687, "tauc_gap_ev": 0.697, "bulk_modulus_gpa": null, "shear_modulus_gpa": null, "electronic_dielectric_constant": 18.19, "hse06_gap_between_levels_at_gamma_ev": 0.847, "failures": [], "structure_relaxed_by_dft": {"cubic_cell_side_angstrom": 15.508, "positions_angstrom": {"As": [[5.467, 2.813, 3.184], [5.675, 5.28, 3.036], [2.008, 9.563, 10.124], [6.608, 7.799, 13.171], [6.375, 9.383, 15.079], [12.63, 14.685, 3.572], [3.702, 7.816, 0.44], [12.845, 13.522, 0.011], [1.168, 5.523, 5.51], [14.349, 14.4, 6.855], [2.355, 14.452, 2.16], [3.436, 12.249, 9.46]], "Te": [[15.399, 3.36, 0.489], [8.76, 4.074, 3.829], [12.051, 10.891, 13.791], [5.493, 6.006, 5.679], [11.539, 3.112, 1.291], [11.525, 5.444, 9.358], [14.982, 10.459, 13.388], [2.15, 3.592, 6.995], [5.832, 9.058, 3.599], [11.367, 4.969, 6.412], [10.287, 15.147, 14.125], [7.261, 7.691, 1.376], [2.574, 0.916, 14.462], [5.072, 0.558, 8.899], [7.575, 15.477, 6.73], [14.86, 3.337, 10.281], [13.758, 4.858, 13.651], [7.676, 3.824, 11.144], [11.375, 10.215, 2.152], [2.881, 0.65, 5.552], [10.576, 2.846, 9.715], [14.472, 11.551, 10.17], [5.921, 12.707, 4.549], [15.236, 10.643, 6.606], [2.853, 2.175, 3.124], [2.822, 3.549, 0.289], [8.213, 7.281, 9.456], [9.157, 11.705, 1.615], [9.621, 1.327, 2.231], [6.128, 8.925, 8.503], [0.381, 7.636, 10.958], [9.931, 9.372, 10.237], [13.487, 0.299, 1.305], [2.464, 10.288, 3.123], [14.944, 15.447, 4.51], [3.552, 3.264, 12.11], [15.36, 6.577, 7.604], [9.095, 15.038, 9.995], [5.782, 13.495, 9.693], [7.954, 1.279, 14.756], [3.204, 6.021, 2.33], [2.901, 13.495, 4.554], [12.234, 8.731, 8.804], [10.418, 8.138, 13.799], [4.532, 6.347, 13.881], [5.685, 13.172, 13.109], [11.331, 9.201, 6.204], [8.128, 2.675, 6.665], [8.21, 9.183, 4.982], [12.83, 7.019, 5.223], [12.743, 1.511, 10.977], [15.413, 0.973, 13.704], [2.954, 13.178, 12.598], [12.091, 2.629, 13.634], [14.926, 2.322, 7.618], [5.345, 3.389, 6.641], [12.92, 12.36, 6.036], [2.166, 8.878, 7.462], [2.491, 10.439, 13.143], [11.088, 1.025, 4.726], [9.077, 11.341, 7.804], [12.212, 6.637, 12.076], [6.914, 1.401, 12.179], [1.749, 13.948, 8.345], [4.002, 11.042, 7.142], [8.355, 6.227, 14.485], [1.572, 5.452, 9.516], [5.882, 3.341, 0.604], [2.756, 1.357, 10.218], [12.474, 0.663, 7.508], [5.13, 5.062, 10.71], [0.135, 14.04, 10.631], [1.722, 12.1, 1.156], [8.644, 5.934, 6.005], [1.492, 7.419, 14.562], [8.692, 10.589, 14.505], [14.736, 5.623, 1.995], [4.872, 15.051, 1.293], [11.909, 12.146, 11.267], [6.596, 15.318, 4.044], [10.793, 13.454, 8.352], [10.153, 5.546, 1.812], [13.677, 11.844, 1.878], [8.796, 11.978, 4.88], [15.078, 13.641, 13.984], [0.091, 9.305, 4.233], [4.55, 9.239, 10.863], [15.083, 9.043, 0.318], [5.737, 12.628, 0.4], [14.658, 4.261, 4.385], [9.12, 13.435, 12.329]]}}, "notes_on_the_results": {"why_null": "Values of youngs_modulus_gpa, bulk_modulus_gpa and shear_modulus_gpa that aren't known to be sound are left out."}, "run_times": ["melt and quench on a learned NEP in LAMMPS, and an anneal on PET-MAD-S 1.6, of which only 4 hot melts are used here, 6 runs (97 to 104 atoms): 796 to 1,253 s each on 4 vCPUs (AMD EPYC).", "r²SCAN+rVV10 dynamics in the DFT code, for one of a quench's four stages, 16 runs (97 to 104 atoms): 138 to 254 s each on one H100.", "r²SCAN+rVV10 relaxation, 4 runs (97 to 104 atoms): 258 to 444 s each on 8 vCPUs (AMD EPYC).", "r²SCAN optical spectrum and HSE06 levels in the DFT code, 4 runs (97 to 104 atoms): 148 to 199 s each on 16 vCPUs (AMD EPYC).", "r²SCAN+rVV10 elastic constants in the DFT code, with the ions' moves proposed by the learned potential PET-MAD-S 1.6, 4 runs (97 to 104 atoms): 230 to 403 s each on 16 vCPUs (AMD EPYC).", "r²SCAN response to a field in the DFT code, 3 runs (97 to 104 atoms): 38 to 43 s each on one H100.", "r²SCAN+rVV10 force constants in the DFT code, along moves proposed by the learned potential PET-MAD-S 1.6, 3 runs (97 to 104 atoms): 177 to 221 s each on 16 vCPUs (AMD EPYC, Intel Xeon)."]}